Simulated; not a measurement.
{"material": "amorphous SiO₂/largely crystalline HfO₂ with an oxide layer of 75% Sn and 25% Ce", "family": "dipole layers between amorphous silica and largely crystalline hafnia", "design": {"dopant": "Sn", "codopant": "Ce", "share": 25}, "added_cations_1e14_per_cm2": {"Ce": 1.81, "Sn": 5.44}, "method": "Learned potentials made this structure. NEP89 quenched the two films, and PET-MAD relaxed them, and then, with every mass set to 25 u, melted the middle of the stack at 5000 K, held it at 3200 K for 4.5 ps, cooled it to 1400 K in 9 ps and then to 100 K, and relaxed it. r²SCAN at 500 eV (PAW, Γ point, dipole correction) then relaxed it for up to 12 steps, towards 0.12 eV/Å. Atoms tagged 0 stayed where the potentials put them, and those tagged 2 moved as one body. The undoped stacks' and crystalline oxides' values were calculated beforehand in the DFT code, with the same PAW files. A threshold shift is the vacuum step of a blank, which is the same stack with a layer of HfO₂, less this stack's.", "check_against_measurements": "This method missed its check: for six elements, differences between mean shifts were 0.32 V off, where 0.25 was allowed and predicting no change gives 0.44. That supports a large change's direction, and not its size. The other quantities are unchecked. No measured shift was compared for Ce. No measured shift was compared for Sn.", "limits": "There is no silicon channel, gate metal or fixed charge, and the layer was put at the interface by hand. The potentials have no explicit long-range electrostatics. PET-MAD's energies favour large dipoles more than r²SCAN's do, so it probably exaggerates differences between layers. The slab's free faces can set its gap. The melt's height is fixed by an assumed volume for each oxide, which the added thickness mostly repeats.", "note": "This is one small glass. Its step scatters from glass to glass by 0.6 to 1.2 V, depending on the layer, so only the mean of many is a prediction. A state's shares are as the DFT code divides it among the atoms, and another division would give other shares.", "zero_of_the_shifts": "The blank only adds HfO₂ to HfO₂, which should shift nothing, yet its vacuum step lies 0.26 ± 0.05 V from that of the stack with no layer, for an unknown cause. So the zero of these shifts is unsure by about that much, and those from the blank were mostly more negative than the measured ones. This layer's mean shift is negative from the blank and positive from the stack with no layer, so the calculation doesn't show which way it moves a threshold.", "threshold_shift_of_all_cells_V": {"mean": -0.17, "standard_error": 0.061, "cells": 120, "mean_from_the_stack_with_no_layer": 0.108}, "r2SCAN": {"vacuum_step_hafnia_less_silica_eV": -1.714, "slab_gap_eV": 2.227, "highest_filled_state_shares": {"O": 0.83, "Si": 0.0, "Hf": 0.01, "Sn": 0.01, "Ce": 0.15}, "lowest_empty_state_shares": {"O": 0.03, "Si": 0.0, "Hf": 0.0, "Sn": 0.0, "Ce": 0.97}, "threshold_shift_V": 0.121, "largest_force_left_eV_per_angstrom": 0.228, "dopants": {"Ce": {"effective_coordination_number": 4.29, "oxygen_bond_angstrom": 2.178, "share_of_its_oxygens_on_Si": 0.5, "share_of_its_oxygens_on_Hf": 0.5}, "Sn": {"effective_coordination_number": 5.14, "oxygen_bond_angstrom": 2.033, "share_of_its_oxygens_on_Si": 0.35, "share_of_its_oxygens_on_Hf": 0.62}}, "Si_O_Si_bridges": 42, "oxygens_on_one_Si": 13, "O_O_bonds": 0}, "structure_from_the_learned_potentials": {"cell_angstrom": [10.5, 10.5, 30.0], "elements": "O O O Si O O Si O O Si Si Si O O Si Si O Si O Si O Si Si Si O O Si O Si O O O Si Si O O Si O O Si O O Si O O O O O O O O O O Si O Si Si O O Si O O O O O O O O Si O O O O O O O Hf Hf Hf Hf Hf Hf O Hf O Hf O O O O Hf O Hf O O O Hf O O Hf O O O O O O Hf Hf O O O O Hf Hf O O O O O O O O O O Hf O O O O O Hf Hf Hf Hf O Hf O Hf O O O O O Hf O Sn Sn Ce O Sn O Sn O O O O Sn O O Sn O O O Ce O O O O", "tags": "100100001000001110111101111100100010100001000010111100110001100001110101211222212111111212221122221122111111212121212111212221212211222212121221111111111111111111111111", "positions_angstrom": [[1.903, 10.038, 13.32], [1.394, 6.51, 7.704], [8.62, 4.161, 5.447], [10.229, 7.862, 11.288], [8.257, 10.079, 8.986], [5.277, 7.773, 5.918], [3.845, 8.242, 6.486], [9.301, 0.424, 6.885], [4.855, 8.097, 10.551], [4.896, 7.31, 9.197], [1.675, 0.043, 9.072], [8.517, 4.153, 8.575], [9.757, 8.275, 7.618], [2.667, 0.768, 8.035], [8.303, 10.176, 10.591], [6.244, 4.333, 12.956], [7.61, 6.508, 14.832], [6.628, 7.547, 6.772], [5.928, 8.202, 13.128], [2.774, 0.08, 12.102], [4.264, 1.904, 10.301], [7.595, 1.736, 12.465], [4.367, 3.67, 6.489], [5.533, 8.948, 11.737], [9.639, 9.39, 11.068], [8.042, 9.332, 14.921], [6.361, 4.889, 10.203], [1.174, 7.809, 11.992], [2.022, 5.938, 6.321], [6.277, 7.185, 8.339], [8.286, 1.224, 11.074], [3.202, 4.806, 6.355], [3.911, 0.792, 7.025], [8.727, 9.536, 7.536], [6.223, 3.243, 9.932], [3.847, 7.892, 8.09], [1.442, 6.566, 17.098], [3.892, 2.138, 6.067], [4.679, 3.568, 8.079], [0.535, 7.675, 8.424], [0.061, 2.708, 6.615], [6.367, 5.397, 11.76], [7.195, 4.681, 6.117], [7.486, 8.92, 6.704], [1.434, 8.998, 8.668], [0.747, 5.16, 5.605], [9.09, 7.18, 12.241], [3.81, 9.864, 6.244], [10.428, 7.145, 9.834], [8.629, 1.379, 19.678], [6.912, 9.524, 11.139], [3.287, 1.554, 12.551], [7.202, 4.192, 7.655], [10.064, 4.243, 6.266], [5.026, 5.704, 9.655], [6.197, 6.236, 15.582], [5.148, 2.332, 9.007], [7.341, 6.294, 6.056], [0.371, 0.977, 8.871], [4.643, 2.112, 11.885], [2.128, 0.063, 10.621], [2.702, 7.331, 5.732], [9.688, 4.899, 7.718], [8.979, 2.593, 8.691], [5.714, 4.137, 5.639], [0.223, 7.844, 14.722], [4.8, 3.571, 12.611], [7.972, 5.037, 9.82], [9.943, 1.676, 7.74], [6.412, 5.342, 16.952], [5.21, 1.019, 8.02], [4.209, 9.783, 12.154], [9.925, 0.811, 24.553], [6.039, 0.673, 15.124], [4.619, 6.765, 18.604], [1.176, 3.204, 22.537], [2.928, 4.621, 23.019], [1.176, 1.958, 24.125], [8.181, 7.203, 24.128], [6.719, 0.477, 19.34], [6.428, 4.622, 23.018], [4.632, 8.232, 20.38], [4.699, 4.194, 18.963], [8.253, 8.105, 20.412], [4.067, 9.442, 15.393], [3.919, 1.203, 15.65], [6.182, 7.938, 16.401], [8.187, 8.452, 22.546], [0.822, 1.493, 19.271], [1.177, 5.732, 22.738], [9.928, 9.867, 23.031], [1.179, 8.453, 22.545], [9.935, 0.092, 18.729], [6.451, 4.455, 20.883], [9.931, 8.5, 24.508], [2.927, 8.501, 24.501], [8.177, 1.956, 24.123], [2.925, 3.254, 24.494], [9.863, 4.112, 20.753], [8.044, 3.103, 20.464], [9.926, 3.252, 24.499], [4.676, 0.483, 22.735], [1.199, 9.509, 18.835], [2.891, 0.861, 17.208], [6.33, 9.59, 20.847], [10.108, 7.006, 20.535], [6.372, 5.595, 19.082], [3.043, 5.47, 19.214], [4.679, 5.736, 22.73], [5.901, 4.866, 14.447], [6.424, 3.253, 24.489], [6.466, 1.885, 20.826], [2.925, 9.87, 23.028], [6.701, 3.212, 16.911], [2.932, 6.059, 24.547], [9.963, 9.52, 20.85], [8.179, 0.479, 22.739], [2.882, 1.842, 20.624], [2.689, 2.529, 14.881], [4.776, 1.197, 19.204], [2.926, 0.813, 24.55], [2.583, 5.382, 17.076], [1.175, 0.481, 22.74], [4.674, 3.209, 22.535], [6.426, 9.87, 23.027], [8.06, 2.885, 15.652], [6.428, 6.059, 24.546], [6.939, 1.263, 17.503], [8.183, 3.204, 22.537], [8.179, 5.732, 22.735], [2.817, 0.394, 19.104], [4.666, 2.82, 20.462], [4.675, 1.959, 24.119], [4.68, 7.205, 24.125], [9.928, 6.057, 24.551], [9.928, 4.619, 23.023], [6.363, 7.125, 20.467], [1.179, 7.204, 24.13], [1.497, 6.911, 18.742], [6.43, 8.501, 24.499], [2.954, 4.315, 20.912], [4.678, 8.458, 22.543], [6.424, 0.812, 24.548], [1.255, 8.267, 20.42], [4.84, 2.905, 16.214], [6.027, 9.227, 14.815], [1.231, 3.008, 20.476], [3.449, 4.436, 14.995], [4.206, 9.238, 18.599], [4.165, 8.031, 16.946], [4.532, 6.556, 15.455], [8.91, 7.723, 14.117], [8.245, 6.447, 19.022], [2.306, 5.784, 14.0], [2.944, 9.592, 20.878], [1.197, 4.387, 19.024], [8.191, 0.886, 15.555], [5.999, 1.32, 12.297], [9.607, 0.423, 16.847], [10.08, 5.638, 19.02], [7.498, 3.334, 12.76], [10.403, 6.069, 17.039], [8.14, 9.41, 18.909], [2.114, 7.961, 13.892], [2.182, 7.849, 16.428], [8.458, 1.018, 13.591], [7.636, 3.892, 18.662], [3.02, 7.004, 20.65]]}, "structure_after_r2SCAN": {"cell_angstrom": [10.5, 10.5, 30.0], "elements": "O O O Si O O Si O O Si Si Si O O Si Si O Si O Si O Si Si Si O O Si O Si O O O Si Si O O Si O O Si O O Si O O O O O O O O O O Si O Si Si O O Si O O O O O O O O Si O O O O O O O Hf Hf Hf Hf Hf Hf O Hf O Hf O O O O Hf O Hf O O O Hf O O Hf O O O O O O Hf Hf O O O O Hf Hf O O O O O O O O O O Hf O O O O O Hf Hf Hf Hf O Hf O Hf O O O O O Hf O Sn Sn Ce O Sn O Sn O O O O Sn O O Sn O O O Ce O O O O", "tags": "100100001000001110111101111100100010100001000010111100110001100001110101211222212111111212221122221122111111212121212111212221212211222212121221111111111111111111111111", "positions_angstrom": [[1.99, 10.04, 13.545], [1.394, 6.51, 7.704], [8.62, 4.161, 5.447], [10.085, 7.806, 11.277], [8.257, 10.079, 8.986], [5.277, 7.773, 5.918], [3.845, 8.242, 6.486], [9.301, 0.424, 6.885], [4.754, 8.136, 10.512], [4.896, 7.31, 9.197], [1.675, 0.043, 9.072], [8.517, 4.153, 8.575], [9.757, 8.275, 7.618], [2.667, 0.768, 8.035], [8.23, 10.129, 10.591], [6.09, 4.136, 12.965], [7.218, 6.182, 14.793], [6.628, 7.547, 6.772], [5.891, 8.031, 13.064], [2.705, -0.035, 12.168], [4.163, 1.875, 10.216], [7.423, 1.548, 12.502], [4.367, 3.67, 6.489], [5.465, 8.886, 11.738], [9.542, 9.338, 11.088], [7.533, 8.985, 15.058], [6.368, 4.85, 10.258], [0.999, 7.835, 12.045], [2.022, 5.938, 6.321], [6.277, 7.185, 8.339], [8.213, 1.154, 11.129], [3.202, 4.806, 6.355], [3.911, 0.792, 7.025], [8.727, 9.536, 7.536], [6.206, 3.207, 9.953], [3.847, 7.892, 8.09], [0.961, 6.013, 17.051], [3.892, 2.138, 6.067], [4.679, 3.568, 8.079], [0.535, 7.675, 8.424], [0.061, 2.708, 6.615], [6.386, 5.259, 11.848], [7.195, 4.681, 6.117], [7.486, 8.92, 6.704], [1.434, 8.998, 8.668], [0.747, 5.16, 5.605], [8.894, 7.07, 12.131], [3.81, 9.864, 6.244], [10.409, 7.128, 9.826], [8.114, 0.782, 19.588], [6.844, 9.444, 11.12], [3.195, 1.482, 12.538], [7.202, 4.192, 7.655], [10.064, 4.243, 6.266], [5.069, 5.721, 9.721], [5.812, 5.797, 15.569], [5.148, 2.332, 9.007], [7.341, 6.294, 6.056], [0.371, 0.977, 8.871], [4.517, 2.024, 11.794], [2.077, -0.017, 10.666], [2.702, 7.331, 5.732], [9.688, 4.899, 7.718], [8.979, 2.593, 8.691], [5.714, 4.137, 5.639], [-0.35, 7.721, 14.684], [4.656, 3.503, 12.421], [7.965, 5.007, 9.84], [9.943, 1.676, 7.74], [5.968, 4.836, 16.914], [5.21, 1.019, 8.02], [4.143, 9.678, 12.23], [9.426, 0.203, 24.479], [5.371, 0.272, 14.949], [4.134, 6.205, 18.564], [0.677, 2.596, 22.463], [2.43, 4.014, 22.944], [0.677, 1.351, 24.051], [7.683, 6.596, 24.054], [6.225, -0.112, 19.232], [5.929, 4.015, 22.944], [4.143, 7.664, 20.316], [4.194, 3.613, 18.858], [7.77, 7.507, 20.335], [3.561, 8.84, 15.368], [3.176, 0.713, 15.309], [5.725, 7.463, 16.404], [7.688, 7.845, 22.472], [0.321, 0.912, 19.223], [0.679, 5.124, 22.664], [9.43, 9.26, 22.957], [0.68, 7.846, 22.471], [9.449, -0.478, 18.648], [5.932, 3.85, 20.823], [9.433, 7.892, 24.434], [2.428, 7.894, 24.427], [7.678, 1.349, 24.049], [2.426, 2.646, 24.419], [9.375, 3.511, 20.672], [7.538, 2.505, 20.376], [9.427, 2.645, 24.424], [4.178, -0.124, 22.66], [0.718, 8.94, 18.749], [2.403, 0.313, 17.032], [5.831, 9.014, 20.759], [9.627, 6.42, 20.458], [5.88, 5.011, 19.022], [2.558, 4.901, 19.146], [4.18, 5.128, 22.656], [5.582, 4.48, 14.454], [5.926, 2.645, 24.415], [5.97, 1.278, 20.737], [2.426, 9.262, 22.953], [6.008, 2.661, 16.818], [2.433, 5.451, 24.472], [9.47, 8.923, 20.784], [7.68, -0.128, 22.665], [2.401, 1.273, 20.487], [1.968, 2.228, 14.81], [4.297, 0.654, 19.078], [2.428, 0.206, 24.475], [2.129, 4.866, 17.01], [0.676, -0.126, 22.666], [4.176, 2.602, 22.461], [5.928, 9.263, 22.953], [7.46, 2.456, 15.65], [5.93, 5.452, 24.472], [6.419, 0.661, 17.362], [7.684, 2.596, 22.463], [7.681, 5.125, 22.66], [2.341, -0.157, 18.937], [4.193, 2.24, 20.373], [4.177, 1.352, 24.045], [4.181, 6.598, 24.051], [9.429, 5.45, 24.477], [9.43, 4.011, 22.949], [5.881, 6.543, 20.405], [0.68, 6.597, 24.055], [1.0, 6.328, 18.704], [5.931, 7.894, 24.424], [2.454, 3.731, 20.835], [4.179, 7.85, 22.468], [5.926, 0.205, 24.473], [0.775, 7.714, 20.345], [4.222, 2.406, 15.936], [5.529, 8.833, 14.86], [0.75, 2.43, 20.397], [2.926, 4.019, 14.839], [3.717, 8.678, 18.531], [3.696, 7.454, 16.9], [4.115, 6.061, 15.422], [8.369, 7.504, 13.977], [7.77, 5.803, 18.992], [1.732, 5.552, 14.098], [2.454, 9.024, 20.796], [0.716, 3.796, 18.938], [7.708, 0.482, 15.57], [5.844, 1.202, 12.191], [9.169, 0.033, 16.819], [9.617, 5.051, 18.949], [7.35, 3.128, 12.864], [9.926, 5.52, 16.975], [7.665, 8.805, 18.826], [1.626, 7.696, 14.052], [1.676, 7.337, 16.451], [8.102, 0.652, 13.629], [7.001, 3.232, 18.598], [2.536, 6.425, 20.59]]}, "run_times": ["melt and quench of 2 cells with the learned potential PET-MAD, 64 runs (168 atoms): 2,030 to 7,468 s each on 4 vCPUs (AMD EPYC, Intel Xeon).", "r²SCAN relaxation, 128 runs (168 atoms): 374 to 7,427 s each on 16 vCPUs (AMD EPYC, Intel Xeon).", "HSE06 single point, 3 runs (168 atoms): 549 to 1,929 s each on 16 vCPUs (AMD EPYC, Intel Xeon)."]}